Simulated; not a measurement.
{"formula": "RbCON4H", "space_group": "P-1", "property": "large polarons", "method": {"name": "r²SCAN, by Fröhlich's model and Feynman's solution of it, from the band masses, the Born charges and the vibrations at Γ", "program": "dft", "known_error": "In our tests on six simple semiconductors and halides, the electrons' coupling lay within 20% of the value that follows from measurements in five (listed by Devreese, arXiv:cond-mat/0004497) and was half of it in CuCl (whose measured phonon we took from memory), and holes, edges of d or f bands and compounds of Pb, Bi or Po weren't tested."}, "notes": ["Masses are in electron masses, at the polar phonons' energy from each band edge, and α is the Fröhlich coupling. The model leaves out short-range forces, which can trap a carrier whatever its α.", "Here k is in the reciprocal vectors of the cell that is given.", "The remaining notes are on the crystal's structure and ground state.", "The gap in r²SCAN is typically 20 to 30% too narrow, by our tests."], "caution": "Some of these results are doubtful; see the notes after them.", "structure": {"cell": {"a": 4.915, "b": 7.229, "c": 7.417, "alpha": 64.48, "beta": 72.08, "gamma": 89.65}, "sites": [["Rb", "2i", 0.1151, 0.4226, 0.2714], ["C", "2i", 0.3817, 0.9154, 0.7825], ["O", "2i", 0.3362, 0.7252, 0.8359], ["N", "2i", 0.1853, 0.0505, 0.7544], ["N", "2i", 0.3093, 0.2421, 0.6971], ["N", "2i", 0.37, 0.9677, 0.2603], ["N", "2i", 0.4257, 0.7722, 0.3104], ["H", "2i", -0.0289, 0.0243, 0.7644]], "relaxed_in": "r²SCAN", "starting_structure": "a measured one from the Crystallography Open Database"}, "values": {"electron_frohlich_coupling": 10.6, "electron_polaron_binding_meV": null, "electron_polaron_mass_m_e": null, "hole_frohlich_coupling": 16.6, "hole_polaron_binding_meV": null, "hole_polaron_mass_m_e": null, "mean_longitudinal_polar_phonon_meV": 27}, "ground_state": {"method": "r²SCAN", "program": "dft", "energy_above_hull_meV_per_atom": 208, "magnetic_order": "none"}, "notes_on_the_results": {"notes": ["ε∞ is 2.39 and ε₀ is 4.56, and 1/ε∞ − 1/ε₀, as a mean over directions, is 0.200. The longitudinal polar modes that screen most lie between 12 and 189 meV. One mean stands for them only roughly.", "Electrons, at the zone-boundary point k = (0.5, 0, 0.5): the conductivity mass is 3.4, and α uses ⟨√m⟩² = 4.1. Summed over the polar modes, α is 10.58, and with a mean phonon of 27 meV the length √(ħ/2mω) is 5.9 Å. The polaron is bound by 396 meV, and its mass is 1400. With the band's anisotropy, the coupling is taken to add to the polaron's mass as α = 13.04 would in a round band. By direction and band, the masses run from about 2.1 to 21 or more, so one mass stands for them only roughly. The polaron's binding and mass count as no value, since so strongly coupled a carrier may well trap itself and hop, which a large polaron's model doesn't describe.", "Holes, at a point near k = (0.4, 0.06, 0.14): the conductivity mass is 10, and α uses ⟨√m⟩² = 11. Summed over the polar modes, α is 16.65, and with a mean phonon of 27 meV the length √(ħ/2mω) is 3.6 Å. The polaron is bound by 882 meV, and its mass is 17000. By direction and band, the masses run from about 6.7 to 20 or more, so one mass stands for them only roughly. The polaron's binding and mass count as no value, since so strongly coupled a carrier may well trap itself and hop, which a large polaron's model doesn't describe."]}, "run_times": {"this_property": ["r²SCAN DFPT Γ-point phonons, permittivity and Born charges with their ground state (16 atoms, 45 k-points, further k-points of its own for the field's response): 25 s on 16 vCPUs (Intel Xeon).", "r²SCAN single point with band energies, 2 runs (16 atoms, 45 k-points): 7 s (bands at 189 k-points) and 20 s (bands at 393 k-points) on 16 vCPUs (Intel Xeon).", "r²SCAN single point with band energies (16 atoms, 45 k-points, bands at 1 k-point): 5 s on 4 vCPUs (AMD EPYC).", "Together these used 14 vCPU-minutes."]}}